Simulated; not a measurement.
{"formula": "MgV4S8", "space_group": "P-1", "property": "electric field gradients and quadrupole couplings", "method": {"name": "r²SCAN", "program": "dft", "known_error": "In our tests on 74 crystals, none a known magnet or with a U, 83 quadrupole couplings lay typically 10% from the measured ones, but small ones can be far off, and in four salts with nearly degenerate d orbitals Fe's Mössbauer splittings were mostly 1.6 to 3 times too large."}, "notes": ["The gradients are for atoms at rest. Vzz is the tensor's principal value of largest size. A coupling is the size of eQVzz/h, for the isotope's tabulated quadrupole moment Q (Stone, IAEA, INDC(NDS)-0833, 2021). A site's number counts its element's sites in the structure's order.", "The gradients are those of the magnetic state, whose order, uneven filling of the orbitals or slight distortion can give a site a gradient or an asymmetry that the structure's symmetry forbids. Where it makes a site's atoms differ, the largest is given. An NQR line leaves out the hyperfine field of that order, which would split it.", "The remaining notes are on the crystal's structure and ground state.", "r²SCAN can choose the wrong magnetic order, or give one to a crystal that really has none."], "caution": "Some of these results are doubtful; see the notes after them.", "structure": {"cell": {"a": 6.712, "b": 6.751, "c": 6.907, "alpha": 102.5, "beta": 105.32, "gamma": 119.77}, "sites": [["Mg", "1a", 0, 0, 0], ["V", "2i", 0.2194, 0.7261, 0.5014], ["V", "2i", 0.2565, 0.2943, 0.5147], ["S", "2i", 0.192, 0.0254, 0.7208], ["S", "2i", 0.2111, 0.5485, 0.7561], ["S", "2i", 0.2924, 0.4737, 0.2612], ["S", "2i", 0.3142, 0.998, 0.3037]], "relaxed_in": "r²SCAN", "starting_structure": "a calculated one from the Alexandria database"}, "values": {"sites": {"Mg": {"Vzz_1e21_V_per_m2": -0.78, "asymmetry": 0.58, "isotope": "25Mg", "quadrupole_coupling_size_MHz": 3.76, "highest_NQR_line_MHz": 1.07}, "V1": {"Vzz_1e21_V_per_m2": 2.97, "asymmetry": 0.92, "Vzz_axis": "at 69° to its shortest bond (to S)", "isotope": "51V", "quadrupole_coupling_size_MHz": 3.74, "highest_NQR_line_MHz": 0.729}, "V2": {"Vzz_1e21_V_per_m2": 3.15, "asymmetry": 0.95, "Vzz_axis": "at 66° to its shortest bond (to S)", "isotope": "51V", "quadrupole_coupling_size_MHz": 3.96, "highest_NQR_line_MHz": 0.766}, "S1": {"Vzz_1e21_V_per_m2": 2.82, "asymmetry": 0.69, "isotope": "33S", "quadrupole_coupling_size_MHz": 4.73, "highest_NQR_line_MHz": 2.55}, "S2": {"Vzz_1e21_V_per_m2": -4.0, "asymmetry": 0.16, "isotope": "33S", "quadrupole_coupling_size_MHz": 6.71, "highest_NQR_line_MHz": 3.37}, "S3": {"Vzz_1e21_V_per_m2": -2.45, "asymmetry": 0.33, "isotope": "33S", "quadrupole_coupling_size_MHz": 4.12, "highest_NQR_line_MHz": 2.1}, "S4": {"Vzz_1e21_V_per_m2": -2.17, "asymmetry": 0.55, "isotope": "33S", "quadrupole_coupling_size_MHz": 3.63, "highest_NQR_line_MHz": 1.91}}}, "ground_state": {"method": "r²SCAN", "program": "dft", "energy_above_hull_meV_per_atom": 7, "magnetic_order": "ferromagnetic"}, "notes_on_the_results": {"notes": ["By Löwdin's projections, V1's d orbitals hold 3.69 electrons, and dxy + dx²−y² − (dxz + dyz)/2 − dz² is +0.15, with z along the axis of Vzz; V2's d orbitals hold 3.70 electrons, and dxy + dx²−y² − (dxz + dyz)/2 − dz² is +0.17, with z along the axis of Vzz. These counts move charge from anions to cations, so they compare only between sites with like neighbours, and to about 0.03 electron. A positive imbalance makes Vzz more positive, but uneven p orbitals, which aren't counted, often outweigh it.", "Where the asymmetry is near 1, Vzz's sign and axis say little.", "The remaining notes are on the crystal's structure and ground state.", "The crystal's relaxation began in space group C2/m with 13 atoms in the primitive cell, and didn't keep that symmetry.", "Calculated moments can open a gap as narrow as this crystal's in one that is really a metal, as r²SCAN's do in TaSe₂, though a real gap may also be wider."]}, "run_times": {"this_property": ["r²SCAN single point with electric field gradients (26 atoms, 180 k-points, spin-polarised): 97 s on 16 vCPUs (AMD EPYC).", "r²SCAN single point (26 atoms, 180 k-points, spin-polarised): 2.2 min on 16 vCPUs (AMD EPYC).", "Together these used 61 vCPU-minutes."]}}